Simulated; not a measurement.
{"material": "amorphous SiO₂/largely crystalline HfO₂ with an oxide layer of 75% Ta and 25% Li", "family": "dipole layers between amorphous silica and largely crystalline hafnia", "design": {"dopant": "Li", "codopant": "Ta", "share": 75}, "added_cations_1e14_per_cm2": {"Li": 1.81, "Ta": 5.44}, "method": "Learned potentials made this structure. NEP89 quenched the two films, and PET-MAD relaxed them, and then, with every mass set to 25 u, melted the middle of the stack at 5000 K, held it at 3200 K for 4.5 ps, cooled it to 1400 K in 9 ps and then to 100 K, and relaxed it. r²SCAN at 500 eV (PAW, Γ point, dipole correction) then relaxed it for up to 12 steps, towards 0.12 eV/Å. Atoms tagged 0 stayed where the potentials put them, and those tagged 2 moved as one body. The undoped stacks' and crystalline oxides' values were calculated beforehand in the DFT code, with the same PAW files. A threshold shift is the vacuum step of a blank, which is the same stack with a layer of HfO₂, less this stack's.", "check_against_measurements": "This method missed its check: for six elements, differences between mean shifts were 0.32 V off, where 0.25 was allowed and predicting no change gives 0.44. That supports a large change's direction, and not its size. The other quantities are unchecked. No measured shift was compared for Li.", "limits": "There is no silicon channel, gate metal or fixed charge, and the layer was put at the interface by hand. The potentials have no explicit long-range electrostatics. PET-MAD's energies favour large dipoles more than r²SCAN's do, so it probably exaggerates differences between layers. The slab's free faces can set its gap. The melt's height is fixed by an assumed volume for each oxide, which the added thickness mostly repeats.", "note": "This is one small glass. Its step scatters from glass to glass by 0.6 to 1.2 V, depending on the layer, so only the mean of many is a prediction. A state's shares are as the DFT code divides it among the atoms, and another division would give other shares.", "zero_of_the_shifts": "The blank only adds HfO₂ to HfO₂, which should shift nothing, yet its vacuum step lies 0.26 ± 0.05 V from that of the stack with no layer, for an unknown cause. So the zero of these shifts is unsure by about that much, and those from the blank were mostly more negative than the measured ones.", "threshold_shift_of_all_cells_V": {"mean": -0.517, "standard_error": 0.08, "cells": 126, "mean_from_the_stack_with_no_layer": -0.257}, "r2SCAN": {"vacuum_step_hafnia_less_silica_eV": -1.238, "slab_gap_eV": 4.089, "highest_filled_state_shares": {"O": 0.95, "Si": 0.0, "Hf": 0.04, "Ta": 0.01, "Li": 0.0}, "lowest_empty_state_shares": {"O": 0.37, "Si": 0.0, "Hf": 0.2, "Ta": 0.42, "Li": 0.0}, "threshold_shift_V": -0.355, "largest_force_left_eV_per_angstrom": 0.083, "dopants": {"Li": {"effective_coordination_number": 3.63, "oxygen_bond_angstrom": 2.021, "share_of_its_oxygens_on_Si": 0.0, "share_of_its_oxygens_on_Hf": 0.62}, "Ta": {"effective_coordination_number": 4.78, "oxygen_bond_angstrom": 1.921, "share_of_its_oxygens_on_Si": 0.12, "share_of_its_oxygens_on_Hf": 0.68}}, "Si_O_Si_bridges": 46, "oxygens_on_one_Si": 4, "O_O_bonds": 0}, "structure_from_the_learned_potentials": {"cell_angstrom": [10.5, 10.5, 29.0], "elements": "O O O Si O Si O Si O O O Si Si O Si O Si O O Si O O O Si Si O O O Si Si O Si O Si O Si O Si O Si O O Si O Si O O O O Si O O O O O O O O O O Si O Si O Si O O O O O Si O O O O O Hf O Hf Hf Hf Hf O O O O Hf O O Hf O O Hf O O Hf O O Hf O O O Hf O O O O Hf O Hf Hf O O O Hf O Hf O Hf O Hf O O Hf O O O O O O O O O O Hf Hf O Hf O Hf O O Hf O O O Ta O O O Ta Ta O O Ta O O Li O O Ta Li O Ta O O O O", "tags": "000101100101110000010110110111000110101010011011010010101100001101010001111121112211212122222212221121112121221222111212111222212112112122122112111111111111111111111111", "positions_angstrom": [[5.747, 2.725, 7.564], [1.735, 3.892, 5.595], [0.318, 4.396, 7.742], [6.367, 2.984, 8.993], [6.294, 5.914, 7.424], [5.034, 3.662, 11.432], [0.493, 3.528, 10.18], [0.259, 4.372, 6.114], [9.318, 0.576, 5.334], [7.71, 5.681, 12.084], [5.131, 6.697, 5.328], [9.832, 8.598, 11.406], [0.317, 4.919, 9.288], [1.086, 1.976, 12.141], [8.843, 1.992, 5.994], [10.344, 5.91, 5.711], [7.461, 5.685, 8.526], [9.013, 8.357, 5.973], [1.593, 8.544, 7.698], [6.785, 9.15, 10.976], [6.5, 4.325, 5.373], [5.73, 9.151, 9.711], [10.009, 9.579, 12.731], [5.953, 2.95, 5.975], [1.575, 7.915, 9.242], [6.211, 7.878, 11.869], [3.918, 0.04, 8.56], [9.508, 5.463, 10.147], [9.286, 5.678, 11.76], [4.297, 8.968, 8.925], [9.634, 3.344, 5.504], [9.035, 6.769, 6.175], [1.346, 0.962, 8.366], [2.43, 2.656, 12.846], [6.246, 2.733, 12.041], [6.416, 5.857, 5.795], [0.474, 8.63, 10.229], [2.049, 9.017, 6.215], [7.049, 1.738, 9.754], [10.226, 0.905, 8.397], [6.81, 6.422, 9.815], [4.352, 7.884, 7.667], [3.193, 3.701, 6.323], [1.306, 6.267, 9.279], [6.416, 6.326, 11.39], [0.735, 9.336, 5.358], [3.066, 8.32, 9.813], [5.225, 5.265, 11.783], [9.304, 1.963, 7.563], [7.321, 1.678, 11.37], [8.743, 6.346, 7.748], [9.842, 10.011, 7.67], [9.821, 4.561, 12.806], [4.4, 3.028, 5.41], [8.9, 0.687, 15.287], [3.531, 5.275, 6.804], [5.128, 3.578, 9.829], [7.921, 5.712, 14.823], [7.236, 1.981, 5.659], [2.794, 10.474, 6.322], [9.833, 9.723, 6.07], [7.792, 6.409, 5.22], [10.373, 2.252, 11.047], [8.844, 2.221, 11.732], [3.943, 6.858, 6.43], [10.027, 1.045, 9.99], [7.516, 4.09, 8.843], [8.373, 8.82, 10.685], [2.828, 7.73, 5.617], [3.059, 2.506, 7.445], [2.815, 0.906, 7.675], [6.899, 0.119, 11.73], [5.65, 0.281, 19.677], [1.758, 0.304, 19.695], [8.969, 0.345, 20.028], [0.361, 2.717, 18.39], [0.468, 5.596, 23.35], [2.4, 3.583, 16.325], [9.376, 4.244, 18.518], [7.693, 2.1, 16.303], [2.219, 8.26, 22.245], [7.467, 5.596, 23.35], [0.946, 8.128, 17.988], [2.536, 6.738, 15.755], [7.468, 6.849, 21.766], [5.725, 2.839, 16.29], [9.217, 8.26, 22.248], [5.649, 2.814, 20.055], [7.466, 4.125, 21.962], [5.714, 3.009, 22.252], [0.466, 9.375, 21.962], [9.216, 4.448, 23.777], [7.469, 0.344, 23.356], [7.465, 1.598, 21.774], [7.088, 8.222, 17.906], [0.467, 0.343, 23.356], [5.722, 9.697, 23.777], [2.217, 4.446, 23.779], [2.145, 3.733, 18.391], [2.368, 2.807, 20.152], [7.47, 9.377, 21.958], [3.585, 9.979, 18.498], [7.602, 6.924, 19.572], [3.92, 2.422, 18.093], [5.712, 1.641, 23.728], [5.738, 8.04, 20.126], [2.216, 6.889, 23.717], [0.395, 6.971, 19.613], [5.717, 6.891, 23.719], [3.966, 5.596, 23.348], [5.516, 3.956, 18.278], [3.964, 4.123, 21.959], [9.215, 9.695, 23.78], [9.219, 1.639, 23.728], [5.595, 9.665, 17.934], [9.256, 8.082, 20.092], [3.892, 1.675, 15.96], [2.215, 1.636, 23.73], [7.535, 7.085, 16.29], [5.715, 4.45, 23.774], [3.767, 1.162, 19.726], [6.013, 5.559, 19.476], [5.013, 0.093, 16.26], [2.215, 3.006, 22.254], [0.467, 6.848, 21.764], [3.968, 6.849, 21.764], [2.22, 9.694, 23.775], [9.186, 5.558, 20.005], [9.22, 6.889, 23.722], [7.498, 3.183, 18.229], [2.31, 7.548, 20.131], [0.467, 1.596, 21.772], [4.372, 7.671, 17.747], [3.691, 5.078, 18.554], [9.215, 3.008, 22.253], [4.204, 6.807, 19.628], [3.964, 1.597, 21.772], [5.72, 8.26, 22.245], [0.798, 5.256, 18.522], [3.969, 0.343, 23.355], [3.972, 9.376, 21.961], [9.172, 2.817, 20.122], [7.324, 1.505, 19.612], [0.467, 4.123, 21.962], [4.177, 5.105, 14.877], [7.223, 0.649, 17.723], [2.181, 4.932, 15.062], [5.748, 7.718, 15.319], [10.467, 0.238, 18.018], [3.599, 3.038, 11.789], [9.807, 9.706, 14.684], [4.504, 6.644, 16.097], [0.818, 9.392, 15.662], [8.816, 8.285, 15.295], [1.621, 9.928, 17.778], [1.953, 4.13, 13.387], [5.918, 5.538, 16.792], [6.006, 4.249, 14.936], [9.927, 7.123, 12.101], [3.121, 1.863, 14.079], [9.108, 4.374, 14.623], [0.823, 7.418, 16.217], [2.283, 0.776, 16.64], [0.02, 1.264, 19.688], [0.314, 5.313, 15.27], [9.226, 3.521, 16.421], [7.77, 3.052, 14.452], [8.485, 6.037, 17.715]]}, "structure_after_r2SCAN": {"cell_angstrom": [10.5, 10.5, 29.0], "elements": "O O O Si O Si O Si O O O Si Si O Si O Si O O Si O O O Si Si O O O Si Si O Si O Si O Si O Si O Si O O Si O Si O O O O Si O O O O O O O O O O Si O Si O Si O O O O O Si O O O O O Hf O Hf Hf Hf Hf O O O O Hf O O Hf O O Hf O O Hf O O Hf O O O Hf O O O O Hf O Hf Hf O O O Hf O Hf O Hf O Hf O O Hf O O O O O O O O O O Hf Hf O Hf O Hf O O Hf O O O Ta O O O Ta Ta O O Ta O O Li O O Ta Li O Ta O O O O", "tags": "000101100101110000010110110111000110101010011011010010101100001101010001111121112211212122222212221121112121221222111212111222212112112122122112111111111111111111111111", "positions_angstrom": [[5.747, 2.725, 7.564], [1.735, 3.892, 5.595], [0.318, 4.396, 7.742], [6.338, 3.017, 8.988], [6.294, 5.914, 7.424], [4.931, 3.718, 11.355], [0.391, 3.566, 10.163], [0.259, 4.372, 6.114], [9.318, 0.576, 5.334], [7.653, 5.699, 12.007], [5.131, 6.697, 5.328], [9.771, 8.646, 11.32], [0.276, 4.951, 9.268], [0.967, 2.039, 12.11], [8.843, 1.992, 5.994], [10.344, 5.91, 5.711], [7.461, 5.685, 8.526], [9.013, 8.357, 5.973], [1.593, 8.544, 7.698], [6.744, 9.167, 10.945], [6.5, 4.325, 5.373], [5.705, 9.16, 9.684], [9.914, 9.682, 12.585], [5.953, 2.95, 5.975], [1.56, 7.92, 9.235], [6.173, 7.9, 11.841], [3.918, 0.04, 8.56], [9.443, 5.529, 10.065], [9.224, 5.735, 11.675], [4.276, 8.967, 8.916], [9.634, 3.344, 5.504], [9.035, 6.769, 6.175], [1.346, 0.962, 8.366], [2.303, 2.807, 12.708], [6.084, 2.721, 11.975], [6.416, 5.857, 5.795], [0.439, 8.655, 10.175], [2.049, 9.017, 6.215], [6.96, 1.737, 9.736], [10.226, 0.905, 8.397], [6.758, 6.442, 9.776], [4.352, 7.884, 7.667], [3.193, 3.701, 6.323], [1.287, 6.276, 9.283], [6.353, 6.354, 11.342], [0.735, 9.336, 5.358], [3.05, 8.317, 9.81], [5.161, 5.304, 11.755], [9.304, 1.963, 7.563], [7.208, 1.689, 11.351], [8.743, 6.346, 7.748], [9.842, 10.011, 7.67], [9.739, 4.588, 12.682], [4.4, 3.028, 5.41], [8.649, 0.876, 15.075], [3.531, 5.275, 6.804], [5.098, 3.677, 9.76], [7.704, 5.887, 14.662], [7.236, 1.981, 5.659], [2.794, 10.474, 6.322], [9.833, 9.723, 6.07], [7.792, 6.409, 5.22], [10.258, 2.295, 11.022], [8.726, 2.247, 11.691], [3.943, 6.858, 6.43], [9.985, 1.063, 9.978], [7.516, 4.09, 8.843], [8.314, 8.839, 10.596], [2.828, 7.73, 5.617], [3.059, 2.506, 7.445], [2.815, 0.906, 7.675], [6.842, 0.124, 11.721], [5.396, 0.543, 19.487], [1.508, 0.558, 19.486], [8.72, 0.611, 19.826], [0.099, 2.967, 18.169], [0.194, 5.864, 23.114], [2.135, 3.814, 16.1], [9.114, 4.495, 18.314], [7.444, 2.29, 16.105], [1.945, 8.528, 22.009], [7.193, 5.865, 23.114], [0.686, 8.355, 17.756], [2.303, 6.978, 15.506], [7.194, 7.117, 21.53], [5.483, 3.063, 16.091], [8.943, 8.528, 22.012], [5.37, 3.067, 19.823], [7.192, 4.393, 21.726], [5.44, 3.277, 22.016], [0.192, 9.643, 21.726], [8.942, 4.717, 23.541], [7.195, 0.612, 23.12], [7.191, 1.866, 21.538], [6.846, 8.448, 17.668], [0.193, 0.611, 23.12], [5.448, 9.965, 23.542], [1.943, 4.715, 23.544], [1.878, 3.984, 18.15], [2.107, 3.071, 19.916], [7.196, 9.646, 21.723], [3.336, 10.208, 18.319], [7.336, 7.171, 19.337], [3.66, 2.669, 17.868], [5.438, 1.909, 23.493], [5.459, 8.314, 19.864], [1.942, 7.157, 23.482], [0.126, 7.227, 19.38], [5.443, 7.16, 23.484], [3.692, 5.864, 23.112], [5.258, 4.209, 18.063], [3.69, 4.391, 21.724], [8.941, 9.963, 23.544], [8.945, 1.907, 23.493], [5.354, 9.87, 17.789], [8.984, 8.338, 19.848], [3.703, 1.86, 15.807], [1.941, 1.905, 23.495], [7.285, 7.31, 16.057], [5.441, 4.719, 23.538], [3.516, 1.422, 19.512], [5.735, 5.817, 19.255], [4.798, 0.279, 16.094], [1.941, 3.274, 22.019], [0.193, 7.116, 21.529], [3.694, 7.117, 21.529], [1.946, 9.962, 23.54], [8.912, 5.808, 19.789], [8.946, 7.158, 23.486], [7.241, 3.414, 18.006], [2.038, 7.804, 19.897], [0.193, 1.864, 21.537], [4.125, 7.912, 17.518], [3.42, 5.334, 18.313], [8.941, 3.276, 22.018], [3.927, 7.06, 19.391], [3.69, 1.866, 21.537], [5.446, 8.528, 22.01], [0.534, 5.503, 18.307], [3.695, 0.612, 23.12], [3.698, 9.644, 21.726], [8.902, 3.075, 19.898], [7.069, 1.758, 19.398], [0.193, 4.391, 21.727], [3.944, 5.322, 14.689], [6.984, 0.863, 17.538], [1.946, 5.158, 14.838], [5.518, 7.93, 15.058], [10.227, 0.477, 17.821], [3.454, 3.154, 11.619], [9.603, 9.908, 14.509], [4.264, 6.888, 15.865], [0.598, 9.626, 15.506], [8.623, 8.467, 15.085], [1.385, 10.162, 17.581], [1.809, 4.292, 13.181], [5.665, 5.783, 16.586], [5.766, 4.482, 14.754], [9.855, 7.178, 12.036], [3.025, 2.041, 13.922], [8.883, 4.537, 14.461], [0.587, 7.631, 16.001], [2.046, 1.002, 16.445], [-0.228, 1.524, 19.467], [0.081, 5.531, 15.066], [8.996, 3.694, 16.224], [7.521, 3.242, 14.264], [8.203, 6.257, 17.5]]}, "run_times": ["melt and quench of 2 cells with the learned potential PET-MAD, 64 runs (168 atoms): 2,199 to 11,601 s each on 4 vCPUs (AMD EPYC, Intel Xeon).", "r²SCAN relaxation, 127 runs (168 atoms): 124 to 690 s each on 16 vCPUs (AMD EPYC, Intel Xeon).", "HSE06 single point, 4 runs (168 atoms): 436 to 1,161 s each on 16 vCPUs (AMD EPYC, Intel Xeon)."]}